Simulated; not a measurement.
{"series": "CO2* → CO* + O* on CoSi₂(111)", "what_changes": "the layer that covers the face", "about": "These values are gathered from the members' own records, and the series may have further members that aren't given here. A pair of members is compared in the methods that have both. The methods disagree on it if two put it in opposite orders, each by more than any stated margin, and it's otherwise too close to tell if one is within that margin. Signs are counted likewise. A percentage is null where the mean size is within the margin. Agreement between methods doesn't show that they're right.", "quantities": [{"quantity": "the top above the free molecule, in eV", "methods_and_checks": ["Plane-wave PAW DFT. rev-vdW-DF2 made the structures and vibrations, from starts that learned potentials proposed, and r²SCAN+rVV10, optB88-vdW and RPBE are single points on those structures. optB88-vdW is close kin to rev-vdW-DF2, so their agreement shows little. RPBE has no dispersion, so it binds large fragments too weakly, to the slab and to each other. A star marks what is adsorbed. Energies are electronic, with no zero-point energy unless they say so. PET-MAD ran with D3 dispersion. A covered cell keeps its whole layer, and no barrier to getting through that is counted. Against 15 barriers of small molecules on Ru, Rh, Ir and NiAl, derived from measurements (three are those of functionals that match molecular beams, one of them RPBE), the mean absolute error was 0.41 eV (46% of the mean size) in rev-vdW-DF2, 0.50 (55%) in r²SCAN+rVV10, 0.35 (39%) in optB88-vdW and 0.16 (18%) in RPBE. On average rev-vdW-DF2 put the 7 from the gas 0.56 eV (77%) too low, the 5 splittings on the surface 0.29 eV (31%) too low and the 3 recombinations 0.28 eV (22%) too high. In rev-vdW-DF2, 29 differences between them of over 0.2 eV (0.87 on average) were 58% off, and 86% had the right sign. So rev-vdW-DF2 missed our pass mark (0.2 eV and 25%, with differences under 50% off and 85% right in sign). RPBE met it. Trends between faces are barely tested. No measured case had a halogen, a precursor or a large ligand, or was on Mo or a silicide. That check is of clean faces. Among spectators only two values were checked, water's binding among O on Ru and CO's barrier to burning among O on Rh (with 0.44 of a layer, against the measured 0.5), and the mean absolute error was 0.18 eV (20% of the mean size) in rev-vdW-DF2, 0.33 (37%) in r²SCAN+rVV10, 0.18 (21%) in optB88-vdW and 0.27 (30%) in RPBE. These are too few for a pass."], "members": [{"member": "none", "rev-vdW-DF2": 0.14, "r²SCAN+rVV10": 0.03, "optB88-vdW": 0.07, "RPBE": 0.79}, {"member": "CO*, 4 in the cell, or 3.6 a nm²", "note": "Its own record lists doubts.", "rev-vdW-DF2": -0.02, "r²SCAN+rVV10": -0.19, "optB88-vdW": -0.11, "RPBE": 0.75}], "agreement": {"margin": 0.05, "all methods but RPBE": {"on_each_member's_sign": {"agree": 0, "disagree": 0, "too_close_to_tell": 2}, "on_each_pair's_order": {"agree": 1, "disagree": 0}}, "all methods": {"on_each_member's_sign": {"agree": 0, "disagree": 1, "too_close_to_tell": 1}, "on_each_pair's_order": {"agree": 0, "disagree": 0, "too_close_to_tell": 1}}, "r²SCAN+rVV10 against rev-vdW-DF2": {"on_each_member's_sign": {"agree": 0, "disagree": 0, "too_close_to_tell": 2}, "on_each_pair's_order": {"agree": 1, "disagree": 0}, "mean_difference": -0.14, "mean_absolute_difference_as_percent_of_the_mean_size": 175.0, "mean_absolute_difference_in_changes_between_members_as_percent_of_their_mean_size": 37.5}, "optB88-vdW against rev-vdW-DF2": {"on_each_member's_sign": {"agree": 1, "disagree": 0, "too_close_to_tell": 1}, "on_each_pair's_order": {"agree": 1, "disagree": 0}, "mean_difference": -0.08, "mean_absolute_difference_as_percent_of_the_mean_size": 100.0, "mean_absolute_difference_in_changes_between_members_as_percent_of_their_mean_size": 12.5}, "RPBE against rev-vdW-DF2": {"on_each_member's_sign": {"agree": 1, "disagree": 0, "too_close_to_tell": 1}, "on_each_pair's_order": {"agree": 0, "disagree": 0, "too_close_to_tell": 1}, "mean_difference": 0.71, "mean_absolute_difference_as_percent_of_the_mean_size": 887.5, "mean_absolute_difference_in_changes_between_members_as_percent_of_their_mean_size": 75.0}}}]}